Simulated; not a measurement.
{"formula": "Cs2ThI2Br4", "space_group": "I4/mmm", "property": "spin–orbit splittings at the band edges", "method": {"name": "r²SCAN with spin–orbit coupling", "program": "dft", "known_error": "In our tests on 11 semiconductors with no atom heavier than tellurium, r²SCAN's split-off energies were typically 5% under the measured ones (in Carrier and Wei, arXiv:cond-mat/0403409), while its gaps are usually too narrow, and its spin splittings have had only one test against measurement (Sakano et al., arXiv:1205.3005)."}, "notes": ["The bands, and so the gap, were made self-consistent with spin–orbit coupling, with no atom moved.", "The crystal has an inversion, which with time reversal keeps every level twofold, so no band's spins are split.", "Coordinates of k are in the reciprocal axes of the conventional cell.", "The remaining notes are on the crystal's structure and ground state.", "The gap of a halide in r²SCAN+rVV10 is typically 25 to 35% too narrow, by our tests.", "With spin–orbit coupling a gap in r²SCAN+rVV10 is usually too narrow, so it needn't be nearer the real one than the gap without."], "structure": {"cell": {"a": 8.015, "c": 11.608}, "sites": [["Cs", "4d", 0, 0.5, 0.25], ["Th", "2a", 0, 0, 0], ["I", "4e", 0, 0, 0.2648], ["Br", "8h", 0.2491, 0.2491, 0]], "relaxed_in": "r²SCAN+rVV10", "starting_structure": "a calculated one from the Alexandria database"}, "values": {"r²SCAN_gap_without_the_coupling_eV": 3.95, "r²SCAN_gap_with_the_coupling_eV": 3.68, "valence_top_at": "Γ", "conduction_bottom_at": "near k = (0.17, 0.17, 0)", "valence_spin_splitting_meV": 0, "valence_spin_splitting_coefficient_α_eV_Å": 0, "conduction_spin_splitting_meV": 0, "conduction_spin_splitting_coefficient_α_eV_Å": 0}, "ground_state": {"method": "r²SCAN+rVV10", "program": "dft", "energy_above_hull_meV_per_atom": 7, "magnetic_order": "none"}, "notes_on_the_results": {"notes": ["Without the coupling, neither edge is a threefold level that lies clear of the other bands, so no split-off energy is given."]}, "run_times": {"this_property": ["r²SCAN single point, 2 runs (9 atoms): 8 s (3×3×3 k-mesh) and 13 s (5×5×5 k-mesh) on 4 vCPUs (Intel Xeon).", "r²SCAN single point with band energies, 2 runs (9 atoms, 3×3×3 k-mesh): 9 s (bands at 3 k-points) and 19 s (bands at 37 k-points) on 4 vCPUs (Intel Xeon).", "r²SCAN+SOC single point with band energies (9 atoms, 3×3×3 k-mesh, with a search for the band edges over many further k-points): 8 s on 16 vCPUs (Intel Xeon).", "Together these used 5.4 vCPU-minutes."]}}